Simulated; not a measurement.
{"formula": "CrCo5", "space_group": "C2/m", "property": "relaxed structure and formation energy", "method": {"name": "r²SCAN", "program": "dft", "known_error": "On magnetic metals in our tests, it missed measured formation enthalpies by 0.08 eV per atom and volumes by 2% on average. Its competing phases and elements may have used any of our builds. Put on one zero, their energies agreed within 0.13 meV per atom in nine of ten, but about one magnetic run in fifty ended in another state."}, "notes": ["A learned potential took the relaxation's first steps, and DFT finished it. No distortion of lower symmetry was looked for, except any that an order of spins or orbitals brings, so the crystal may be unstable against one.", "The hull is built from a list of measured and predicted phases of these elements, in the same method. Most of those were relaxed by a learned potential and then loosely by DFT, which in a few left the potential's cell as it was.", "In our tests the cohesive energies of 22 transition metals missed by 0.4 eV per atom on average, and a compound carries its elements' errors in proportion.", "The states at the Fermi level are averaged over about 0.1 eV.", "A label such as Co1 counts that element's sites, in the structure's order.", "r²SCAN puts the magnetic metals Cr, Fe and Co too low in energy beside many of their compounds, so one that has been made can seem unstable, most of all where that element is among its competing phases. In our tests, the formation energies of CoSb, Co₂P, Zr₂Co, HfCo₂, FeGe, FeSi and Cr₃Si lay about 0.1 to 0.2 eV per atom above measured ones, but those of Pt's alloys with Cr or Fe (CrPt₃, FePt, FePt₃ and Fe₃Pt) lay about as far below.", "r²SCAN can give a metal moments that are too large, or that the real one lacks, and can choose the wrong order."], "values": {"formation_energy_eV_per_atom": 0.147, "energy_above_hull_meV_per_atom": 147, "cohesive_energy_eV_per_atom": 4.37, "band_gap_eV": 0.0, "states_at_fermi_level_per_eV_per_atom": 0.99, "unenhanced_sommerfeld_coefficient_mJ_per_K2_per_mol_of_atoms": 2.32, "density_g_per_cm3": 8.64, "volume_Å3_per_atom": 11.1, "magnetic_order": "ferrimagnetic", "kind_of_order_is_decided_in_this_method": true, "net_moment_μB_per_formula_unit": 5.3, "dimensions_of_bonding": 3, "is_polar": false, "nearest_neighbours_Å": {"Co–Co": 2.45, "Cr–Co": 2.51}, "neighbours": {"Cr": "12 Co (6 at 2.51 and 6 at 2.52 Å) [cuboctahedron]", "Co1": "10 Co (4 at 2.47, 2 at 2.49 and 4 at 2.51 Å) and 2 Cr at 2.51 Å [cuboctahedron]", "Co2": "10 Co at 2.45 to 2.56 Å and 2 Cr at 2.51 Å [cuboctahedron]", "Co3": "9 Co at 2.45 to 2.56 Å and 3 Cr at 2.52 Å [cuboctahedron]"}, "shortest_distances_of_other_pairs_Å": {"Cr–Cr": 3.52}, "lowest_mixture_of_other_formulas": [{"formula": "Co", "share_of_atoms": 0.833}, {"formula": "Cr", "share_of_atoms": 0.167}], "energy_above_that_mixture_meV_per_atom": 147}, "structure": {"cell": {"a": 7.982, "b": 3.522, "c": 5.015, "beta": 109.11}, "sites": [["Cr", "2a", 0, 0, 0], ["Co", "2c", 0, 0, 0.5], ["Co", "4i", 0.3306, 0, 0.6603], ["Co", "4i", 0.3344, 0, 0.1735]], "relaxed_in": "r²SCAN", "before_relaxation": {"source": "a calculated one from the Alexandria database", "space_group": "C2/m", "cell": {"a": 7.878, "b": 3.52, "c": 4.966, "beta": 108.49}, "sites": [["Cr", "2a", 0, 0, 0], ["Co", "2c", 0, 0, 0.5], ["Co", "4i", 0.3329, 0, 0.6651], ["Co", "4i", 0.334, 0, 0.1698]]}}, "notes_on_the_results": {"notes": ["The formation energy is relative to antiferromagnetic bcc Cr and ferromagnetic fcc Co (lower in r²SCAN than its usual form).", "Another structure of this formula, one from Alexandria in space group Amm2, lies 19 meV per atom above the crystal."]}, "run_times": {"relaxation_and_ground_state": ["The learned potential PET-OMat, first guess at the structure, which DFT may not use (6 atoms): 8 s on 4 vCPUs (AMD EPYC).", "r²SCAN single point, 23 runs (6 atoms): from 15 s (480 k-points, light settings) to 2.1 min (480 k-points, spin-polarised, light settings) on 4 vCPUs (Intel Xeon), summing to 21 min.", "r²SCAN single point, 18 runs (spin-polarised): from 9 s to 28 s (both of those: 12 atoms, 240 k-points, light settings) on 16 vCPUs, summing to 4.6 min.", "r²SCAN relaxation, 4 runs (spin-polarised): from 21 s (6 atoms, 576 k-points, 7 steps) to 57 s (12 atoms, 288 k-points, 8 steps) on 16 vCPUs, summing to 2.1 min.", "r²SCAN single point with band energies, 2 runs (6 atoms, 1,470 k-points, bands at 430 k-points, spin-polarised): 22 to 23 s each on 16 vCPUs (AMD EPYC).", "Together these used 3.4 vCPU-hours."]}}